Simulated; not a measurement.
{"formula": "CrFeCoSi", "space_group": "F-43m", "property": "optical response and colour of a metal", "method": {"name": "r²SCAN", "program": "dft", "known_error": "In our tests on 21 metals, its reflectance near 633 nm missed the measured one by 4 percentage points in the median, but by 19 to 28 in copper, TiN and AuAl₂, and in an earlier test by 38 in VN."}, "notes": ["The spectrum is that of independent particles, without local fields or spin–orbit coupling. The free electrons' damping isn't calculated, but taken as 0.1 eV. The transitions between bands are smeared by 0.1 eV, and their lifetimes, which would smooth peaks and dips, are left out.", "A reflectance is a flat surface's at normal incidence, and the colour is that of its mirror reflection in daylight. They and ε are means over polarisations. The film is free-standing and has that mean ε, and the sunlight is AM1.5G. The sphere is far smaller than the wavelength, and a value for a range is a mean over photon energy.", "These are the figures of the magnetic order that is given, and can change much with that order. The plasma energy and colour can be far off if the moments are false.", "The lowest plasmon is taken as the first energy at which ε₁ rises through zero with an ε₂ under 2, or under 5 if that zero is sharp. The strongest peak of energy loss can lie far higher. Over 8 eV ε₁ often grazes zero, so the plasmon can be many eV wide, and another zero could have counted. Its energy hasn't been tested against measurement.", "The remaining notes are on the crystal's structure and ground state.", "r²SCAN puts the magnetic metals Cr, Fe and Co too low in energy beside many of their compounds, so one that has been made can seem unstable, most of all where that element is among its competing phases.", "r²SCAN can give a metal moments that are too large, or that the real one lacks, and can choose the wrong order."], "values": {"unscreened_plasma_energy_of_free_electrons_eV": 2.34, "lowest_plasmon_eV": 21.77, "interband_onset_eV": null, "reflectance_percent": {"450 nm": 58, "550 nm": 50, "633 nm": 50, "650 nm": 49}, "permittivity_at_633_nm": {"ε1": 21, "ε2": 21}, "interband_ε2": {"0.5 eV": 48, "0.75 eV": 37, "1 eV": 21, "1.25 eV": 16, "1.5 eV": 13, "2 eV": 22, "3 eV": 38, "5 eV": 9.0}, "colour_CIELAB": {"L*": 76, "a*": 3, "b*": -6, "C*": 7}, "sunlight_absorbed_by_an_opaque_piece_percent": 48, "daylight_through_a_10_nm_film_percent": 18, "absorption_of_a_small_sphere_in_water_um2_per_um3": {"400 to 700 nm": 6.0, "700 to 1350 nm": 4.2}, "mean_interband_ε2_from_800_to_2500_nm": 25}, "structure": {"cell": {"a": 5.568}, "sites": [["Cr", "4a", 0, 0, 0], ["Fe", "4c", 0.25, 0.25, 0.25], ["Co", "4d", 0.75, 0.75, 0.75], ["Si", "4b", 0.5, 0.5, 0.5]], "relaxed_in": "r²SCAN", "starting_structure": "a calculated one from the Open Quantum Materials Database"}, "ground_state": {"method": "r²SCAN", "program": "dft", "energy_above_hull_meV_per_atom": 138, "magnetic_order": "ferromagnetic"}, "notes_on_the_results": {"notes": ["The mean ε₁ first rises through zero at 0.55 eV, but with an ε₂ of 46 that is too damped to count as a plasmon. The lowest zero that is sharp, or has little loss, is the plasmon at 21.77 eV.", "Up to 8 eV, the mean ε₂ of the transitions between bands has a local peak of 38 at 3.1 eV. It is already over 1 at 0.3 eV, the lowest energy that is looked at, so no onset is given. A clear window, in which it stays under 1 just above the plasmon, is looked for only where the plasmon lies under 5 eV.", "Between 0.5 and 5 eV, a small sphere of it in water absorbs with its most prominent peak at 1.25 eV, where its cross-section for each volume is 5.3 μm² per μm³ and ε is 8.4 + 17i. By 5 eV that cross-section has risen further, to 58. The sphere's plasmon needs ε₁ near −3.5 and a small ε₂."]}, "run_times": {"this_property": ["r²SCAN single point with independent-particle optics (4 atoms, 5,488 k-points, 59 bands, k·p interpolation between the k-points, spin-polarised): 96 s on 4 vCPUs (Intel Xeon)."]}}